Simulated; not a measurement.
{"formula": "TaNbMn2", "space_group": "P4/mmm", "property": "optical response and colour of a metal", "method": {"name": "r²SCAN", "program": "dft", "known_error": "In our tests on 21 metals, its reflectance near 633 nm missed the measured one by 4 percentage points in the median, but by 19 to 28 in copper, TiN and AuAl₂, and in an earlier test by 38 in VN."}, "notes": ["The spectrum is that of independent particles, without local fields or spin–orbit coupling. The free electrons' damping isn't calculated, but taken as 0.1 eV. The transitions between bands are smeared by 0.1 eV, and their lifetimes, which would smooth peaks and dips, are left out.", "A reflectance is a flat surface's at normal incidence, and the colour is that of its mirror reflection in daylight. They and ε are means over polarisations. The film is free-standing and has that mean ε, and the sunlight is AM1.5G. The sphere is far smaller than the wavelength, and a value for a range is a mean over photon energy.", "The lowest plasmon is taken as the first energy at which ε₁ rises through zero with an ε₂ under 2, or under 5 if that zero is sharp. The strongest peak of energy loss can lie far higher. Over 8 eV ε₁ often grazes zero, so the plasmon can be many eV wide, and another zero could have counted. Its energy hasn't been tested against measurement."], "values": {"unscreened_plasma_energy_of_free_electrons_eV": 4.88, "polarisation_of_plasmon_and_onset": "none, as they are those of the mean ε", "lowest_plasmon_eV": 22.07, "interband_onset_eV": null, "reflectance_percent": {"450 nm": 62, "550 nm": 63, "633 nm": 60, "650 nm": 60}, "permittivity_at_633_nm": {"ε1": 21, "ε2": 40}, "interband_ε2": {"0.5 eV": 2.8, "0.75 eV": 2.0, "1 eV": 9.2, "1.25 eV": 22, "1.5 eV": 31, "2 eV": 40, "3 eV": 28, "5 eV": 18}, "colour_CIELAB": {"L*": 83, "a*": -1, "b*": 0, "C*": 1}, "sunlight_absorbed_by_an_opaque_piece_percent": 42, "daylight_through_a_10_nm_film_percent": 9, "width_of_hyperbolic_range_eV": 0.0, "absorption_of_a_small_sphere_in_water_um2_per_um3": {"400 to 700 nm": 6.9, "700 to 1350 nm": 2.0}, "mean_interband_ε2_from_800_to_2500_nm": 13}, "structure": {"cell": {"a": 4.311, "c": 3.047}, "sites": [["Ta", "1a", 0, 0, 0], ["Nb", "1c", 0.5, 0.5, 0], ["Mn", "2e", 0, 0.5, 0.5]], "relaxed_in": "r²SCAN", "starting_structure": "a calculated one from the Alexandria database"}, "ground_state": {"method": "r²SCAN", "program": "dft", "energy_above_hull_meV_per_atom": 33, "magnetic_order": "none"}, "notes_on_the_results": {"notes": ["The mean ε₁ first rises through zero at 0.76 eV, but with an ε₂ of 7.5 that is too damped to count as a plasmon. The lowest zero that is sharp, or has little loss, is the plasmon at 22.07 eV.", "Up to 8 eV, the mean ε₂ of the transitions between bands has a local peak of 44 at 2.2 eV. It is already over 1 at 0.3 eV, the lowest energy that is looked at, so no onset is given. A clear window, in which it stays under 1 just above the plasmon, is looked for only where the plasmon lies under 5 eV.", "Between 0.5 and 5 eV, a small sphere of it in water absorbs with its most prominent peak at 0.74 eV, where its cross-section for each volume is 10 μm² per μm³ and ε is −2.8 + 7.3i for the polarisation that absorbs most. By 5 eV that cross-section has risen further, to 30. The sphere's plasmon needs ε₁ near −3.5 and a small ε₂.", "From 3.86 eV to 4.00 eV, ε₁ is negative for one polarisation and positive for another, and that is the widest of several such stretches. But to count as hyperbolic it has to be larger in size than ε₂ in both, and no such range is 0.05 eV wide. Within that stretch it comes nearest at 3.98 eV, where ε is −0.75 + 21i across c and 0.66 + 21i along c."]}, "run_times": {"this_property": ["r²SCAN single point with independent-particle optics (4 atoms, 980 k-points, 490-point k-mesh for the optics, 69 bands, k·p interpolation between the k-points): 72 s on 4 vCPUs (Intel Xeon)."]}}